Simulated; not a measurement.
{"what": "the Si 2p XPS line, atom by atom", "series": ["the Si 2p line in this stack, by the atom's bonds and depth, with typical atoms of the commonest and the most unlike bondings", "the Si 2p line of a film, from that of the 4H-SiC beside it, by the film", "the Si 2p line of Si in each bonding at an interface, from that of the 4H-SiC there, by the stack"], "stack": "SiO₂ on the polar faces of 4H-SiC", "model": "The clean cell has 282 atoms and is 11.1 × 11.1 Å in the plane. It repeats 15 Å of 4H-SiC and 11 Å of amorphous SiO₂, with no vacuum. In the plane the 4H-SiC has r²SCAN's lattice constant (a = 3.078 Å). The film is one small, fully bonded network of about 2.2 g/cm³, which stands in for the glass. Interface 1 has 11 Si–O bonds to the film, with one C adatom on three Si. Interface 2 has eight C–Si and three C–O bonds to the film. The cell is one of 48 networks that were annealed by switching bonds under a model of springs, with eight H atoms on chosen sorts of site. The learned potential PET-MAD relaxed the lowest, and r²SCAN chose among eight for a low energy, a clean gap, a small field in the channel and a usual density. The cell was aged until 47 anneals and pushes with PET-MAD proposed nothing that r²SCAN put 0.01 eV lower. r²SCAN then relaxed its atoms and its period. A real interface has many local structures, and this is only one.", "method": "XPS binding energies by ΔSCF in VASP 6.6.1, with plane waves to 420 eV and PAW potentials, in the screened hybrid HSE06, the meta-GGA r²SCAN and the GGA PBEsol, each self-consistent. A binding energy is the total energy with one core electron taken from one atom, less the ground state's, with the atoms held. The valence electrons relax about the hole. The hole is spherical and has no spin, and the other core electrons are frozen, so there are no multiplets, spin–orbit splittings, satellites or widths. The structures were relaxed beforehand in our DFT code's HSE06. The runs have the one k-point (¼, ¼, ¼). The electron leaves the cell, and the hole's periodic images are removed by this study's own solution of Komsa and Pasquarello's model, with the layers' calculated optical permittivities. That leaves a lone hole at its nearest interface, with the thick layer on each side going on for ever, and with any layer of under 8.5 Å between them as it is. No layer has free carriers. The PAW files are C, H, O and Si_GW. VASP's warning from BRMIX comes once, as a charged cell's run starts from neutral atoms' densities, and is harmless there. Where mixing didn't settle, a run went on by direct minimisation, and any error from FEXCP is that first try's.", "known_errors": "Against measurements, this study's HSE06 values (r²SCAN's at metals) were off on average by 0.32 eV (28.4%) in 55 shifts of atoms at interfaces or defects (with the right sign in 50 of the 51 of 0.3 eV or more), 0.33 eV (12.1%) in 16 shifts between layers (with the right sign in 16 of the 16 of 0.3 eV or more) and 0.42 eV (42% of a typical shift of 1 eV) in 38 lines counted from another element's or from a metal's Fermi level. Our marks are 25% with nine right signs in ten for each of the first two groups, and 0.5 eV for the third. By those, the first misses. Without GeO₂'s values, whose miss led us to change Ge's PAW file, the first group was 0.29 eV (26.6%) off, and the first misses. 49 more measured values have no calculated one. A measured peak's assignment to a bonding is itself often inferred, and some were measured on another shell, as Ga's and Ge's 3d. Of the shifts in the first two groups, Si's 36 were 0.20 eV (10.8%) off. As a test of the frozen core, HSE06's shifts between gas molecules were set against all-electron ΔSCF in PySCF: Si 2p was, on average over 5 shifts, 0.26 eV (12%) too large. In r²SCAN, a cell of twice the area moved six shifts in three clean stacks by up to 0.04 eV (4% of a shift of 1 eV), and a 4 × 4 mesh of k-points by up to 0.01. A shift between two layers includes this model's interface dipole. Its error can only be judged from the band offsets, which have the functional's own error too. In our DFT code's HSE06 its barrier for holes from 4H-SiC into amorphous SiO₂, at its (0001) face, is 0.64 eV (23%) under the median of 4 laboratories' measurements, which span 1.1 eV.", "conventions": "A shift is positive where the binding energy is higher, and counts from a layer's mean line in the clean stack: Si 2p from that of the 4H-SiC. A mean line is that of the layer's regular inner atoms, with their mean initial state and the mean screening of up to three of them. A shift's initial-state part is that of the core's Kohn–Sham level in the ground state, and its final-state part is the rest, which comes from how the hole is screened. Each binding energy is calculated as a difference from the same line in a gas, and put on an absolute scale by the measured Si 2p at 107.3 eV in SiH₄ (as given in Ozaki, arXiv:1607.05544, 2016). A shift uses no measured value. The valence edge of 4H-SiC is its bulk's, at the layer's middle in the clean stack, in each functional's own bands, and a crystal's includes spin–orbit coupling. Its distance from this cell's last filled level is our DFT code's, with r²SCAN's for PBEsol. A measurement from the Fermi level is higher by that level's height over the edge. An IAO charge is an atom's charge in our DFT code's intrinsic atomic orbitals, in HSE06, without the hole. Atoms keep their numbers in the clean stack. A depth counts from the plane that divides two layers, which an interface's own atoms can lie on either side of. Interface 1 is the Si face, (0001), of 4H-SiC under SiO₂. Interface 2 is the C face, (000-1), of 4H-SiC under SiO₂.", "mean_lines": [{"line": "Si 2p", "layer": "4H-SiC", "inner_atoms": 60, "of_which_a_hole_counts_in_the_mean": 1, "shift_eV": "the zero", "Si 2p binding energy from the valence edge of 4H-SiC, eV": {"HSE06": 99.22, "r²SCAN": 99.57, "PBEsol": 99.78}, "standard_deviation_of_their_initial_state_shifts_in_PBEsol_eV": 0.14, "slope_of_the_layer's_initial_state_shifts_along_z_in_PBEsol_eV_per_nm": -0.16, "part of the line that is screening by the other layers, in the continuum model, eV": 0.04}, {"line": "Si 2p", "layer": "amorphous SiO₂", "inner_atoms": 13, "of_which_a_hole_counts_in_the_mean": 3, "shift_eV": {"HSE06": 2.51, "r²SCAN": 2.57, "PBEsol": 2.38}, "Si 2p binding energy from the valence edge of 4H-SiC, eV": {"HSE06": 101.73, "r²SCAN": 102.15, "PBEsol": 102.16}, "standard_deviation_of_their_initial_state_shifts_in_PBEsol_eV": 0.21, "slope_of_the_layer's_initial_state_shifts_along_z_in_PBEsol_eV_per_nm": 0.25, "part of the line that is screening by the other layers, in the continuum model, eV": -0.19}], "atoms_with_a_hole": [{"atom": "Si178", "place": "0.8 Å into the 4H-SiC from interface 1", "bonds_angstrom": {"C160": 1.838, "C152": 1.924, "C153": 1.925, "C181": 1.994}, "iao_charge": 1.0, "Si 2p shift, eV": {"HSE06": 0.0, "r²SCAN": -0.01, "PBEsol": 0.01}, "parts_of_PBEsol's_shift_eV": {"initial_state": -0.02, "final_state": 0.03}}, {"atom": "Si171", "place": "0.8 Å into the 4H-SiC from interface 1", "bonds_angstrom": {"H183": 1.458, "C156": 1.883, "C153": 1.886, "C155": 1.902}, "iao_charge": 0.9, "Si 2p shift, eV": {"HSE06": -0.26, "r²SCAN": -0.24, "PBEsol": -0.25}, "parts_of_PBEsol's_shift_eV": {"initial_state": -0.48, "final_state": 0.23}}, {"atom": "Si169", "place": "0.7 Å into the 4H-SiC from interface 1", "bonds_angstrom": {"O253": 1.62, "C164": 1.89, "C162": 1.891, "C157": 1.897}, "iao_charge": 1.29, "Si 2p shift, eV": {"HSE06": 0.64, "r²SCAN": 0.65, "PBEsol": 0.58}, "parts_of_PBEsol's_shift_eV": {"initial_state": 0.25, "final_state": 0.33}}, {"atom": "Si199", "place": "4.5 Å into the amorphous SiO₂ from interface 1", "bonds_angstrom": {"O274": 1.595, "O272": 1.608, "O280": 1.614, "O232": 1.623}, "iao_charge": 1.83, "Si 2p shift, eV": {"HSE06": 2.29, "r²SCAN": 2.36, "PBEsol": 2.16}, "parts_of_PBEsol's_shift_eV": {"initial_state": 0.61, "final_state": 1.55}}, {"atom": "Si188", "place": "4.6 Å into the amorphous SiO₂ from interface 1", "bonds_angstrom": {"H189": 1.459, "O274": 1.61, "O276": 1.619, "O224": 1.66}, "iao_charge": 1.55, "Si 2p shift, eV": {"HSE06": 1.78, "r²SCAN": 1.85, "PBEsol": 1.69}, "parts_of_PBEsol's_shift_eV": {"initial_state": 0.18, "final_state": 1.51}}, {"atom": "Si192", "place": "4.7 Å into the amorphous SiO₂ from interface 2", "bonds_angstrom": {"O227": 1.608, "O265": 1.621, "O223": 1.625, "O240": 1.631}, "iao_charge": 1.85, "Si 2p shift, eV": {"HSE06": 2.79, "r²SCAN": 2.85, "PBEsol": 2.65}, "parts_of_PBEsol's_shift_eV": {"initial_state": 1.1, "final_state": 1.55}}, {"atom": "Si216", "place": "4.7 Å into the amorphous SiO₂ from interface 2", "bonds_angstrom": {"O223": 1.605, "O270": 1.621, "O269": 1.628, "O260": 1.635}, "iao_charge": 1.82, "Si 2p shift, eV": {"HSE06": 2.5, "r²SCAN": 2.56, "PBEsol": 2.38}, "parts_of_PBEsol's_shift_eV": {"initial_state": 0.83, "final_state": 1.55}}, {"atom": "Si214", "place": "1.5 Å into the amorphous SiO₂ from interface 2", "bonds_angstrom": {"O261": 1.609, "O271": 1.624, "O256": 1.641, "O242": 1.647}, "iao_charge": 1.79, "Si 2p shift, eV": {"HSE06": 2.26, "r²SCAN": 2.31, "PBEsol": 2.14}, "parts_of_PBEsol's_shift_eV": {"initial_state": 1.05, "final_state": 1.09}}, {"atom": "Si209", "place": "1.2 Å into the amorphous SiO₂ from interface 2", "bonds_angstrom": {"O237": 1.612, "O273": 1.616, "O228": 1.618, "C8": 1.878}, "iao_charge": 1.65, "Si 2p shift, eV": {"HSE06": 1.75, "r²SCAN": 1.78, "PBEsol": 1.64}, "parts_of_PBEsol's_shift_eV": {"initial_state": 0.73, "final_state": 0.91}}, {"atom": "Si86", "place": "6.4 Å into the 4H-SiC from interface 2", "bonds_angstrom": {"C69": 1.88, "C72": 1.886, "C68": 1.889, "C101": 1.893}, "iao_charge": 1.06, "Si 2p shift, eV": {"HSE06": 0.03, "r²SCAN": 0.03, "PBEsol": 0.02}, "parts_of_PBEsol's_shift_eV": {"initial_state": 0.02, "final_state": 0.0}}], "agreement_of_the_functionals_on_those_shifts": {"margin": 0.1, "all methods": {"on_each_atom's_sign": {"agree": 8, "disagree": 0, "too_close_to_tell": 2}, "on_each_pair's_order": {"agree": 42, "disagree": 0, "too_close_to_tell": 3}}, "r²SCAN against HSE06": {"on_each_atom's_sign": {"agree": 8, "disagree": 0, "too_close_to_tell": 2}, "on_each_pair's_order": {"agree": 42, "disagree": 0, "too_close_to_tell": 3}, "mean_difference": 0.036, "mean_absolute_difference_as_percent_of_the_mean_size": 2.7, "mean_absolute_difference_in_changes_between_atoms_as_percent_of_their_mean_size": 2.6}, "PBEsol against HSE06": {"on_each_atom's_sign": {"agree": 8, "disagree": 0, "too_close_to_tell": 2}, "on_each_pair's_order": {"agree": 42, "disagree": 0, "too_close_to_tell": 3}, "mean_difference": -0.076, "mean_absolute_difference_as_percent_of_the_mean_size": 5.6, "mean_absolute_difference_in_changes_between_atoms_as_percent_of_their_mean_size": 5.0}}, "PBEsol's initial-state shifts of all the Si atoms, with no hole": [{"layer": "4H-SiC", "bonded_to": "four C", "atoms": 78, "mean_eV": -0.01, "range_eV": [-0.86, 0.23]}, {"layer": "4H-SiC", "bonded_to": "three C and one H", "atoms": 1, "mean_eV": -0.48}, {"layer": "4H-SiC", "bonded_to": "three C and one O", "atoms": 11, "mean_eV": 0.24, "range_eV": [-0.08, 0.52]}, {"layer": "amorphous SiO₂", "bonded_to": "three O and one C", "atoms": 8, "mean_eV": 0.76, "range_eV": [0.38, 1.0]}, {"layer": "amorphous SiO₂", "bonded_to": "three O and one H", "atoms": 1, "mean_eV": 0.18}, {"layer": "amorphous SiO₂", "bonded_to": "four O", "atoms": 21, "mean_eV": 0.85, "range_eV": [0.38, 1.17]}], "median minutes for one hole on 32 CPUs, with each functional starting from the last one's orbitals": {"PBEsol": 2.9, "r²SCAN": 3.4, "HSE06": 18.0}, "run_times": ["single points of the ground state in VASP, in PBEsol, then r²SCAN, then HSE06 (282 atoms): 1,246 s on 32 vCPUs (Intel Xeon).", "single points with a core hole in VASP, in PBEsol, then r²SCAN, then HSE06, 10 runs (282 atoms): 1,080 to 2,195 s each on 32 vCPUs (AMD EPYC, Intel Xeon)."]}